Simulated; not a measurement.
{"formula": "SrPtGe2Si", "space_group": "I4mm", "property": "Bader charges", "method": {"name": "r²SCAN, with Bader's analysis of the density", "program": "our DFT code", "known_error": "In our tests on over 100 crystals, our DFT code's and VASP's mean charges of an element differed by 0.01 e in the median, and by about 0.3 e at most, in perchlorates, where our DFT code's match a calculation with all the electrons."}, "notes": ["A Bader charge is not an oxidation state: in a salt it's usually smaller, and in an alloy it also counts how the atoms share the space.", "Our own script averages the atoms' charges, and gives any maximum of the density on a bond between two like atoms of a non-metal or metalloid to those atoms.", "Electrons between the atoms, as in an electride, count as an atom's unless the density has a maximum there.", "The values leave out spin–orbit coupling."], "values": {"mean_charges_e": {"Sr": 1.41, "Pt": -1.37, "Ge": -0.03, "Si": 0.02}, "mean_basin_volumes_Å3": {"Sr": 17.8, "Pt": 25.4, "Ge": 18.8, "Si": 18.3}}, "structure": {"cell": {"a": 4.457, "c": 9.975}, "sites": [["Sr", "2a", 0, 0, 0], ["Pt", "2a", 0, 0, 0.3632], ["Ge", "4b", 0, 0.5, 0.2435], ["Si", "2a", 0, 0, 0.6008]], "relaxed_in": "r²SCAN", "starting_structure": "a calculated one from the Open Quantum Materials Database"}, "ground_state": {"method": "r²SCAN", "program": "our DFT code", "energy_above_hull_meV_per_atom": 32, "magnetic_order": "none"}, "run_times": {"this_property": ["Our DFT code, r²SCAN single point with Bader charges (5 atoms, 864 k-points): 18 s on 4 vCPUs (AMD EPYC)."]}}